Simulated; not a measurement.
{"formula": "Ca3Ga3TaSi2O14", "space_group": "P321", "property": "Pockels effect", "method": {"name": "r²SCAN perturbation theory for χ⁽²⁾, the Raman tensors, the Born charges and the vibrations at Γ, in a clamped cell at 0 K and at low optical frequency", "program": "The DFT code, with our own scripts for combining those by Veithen, Gonze and Ghosez's formula", "known_error": "In our tests on ten bulk crystals with gaps over 1.5 eV in r²SCAN, a main entry was typically 16% from the measured one and 0.6 to 1.3 times it, but three or four times off against films of AlN and GaN, and other entries were rougher."}, "notes": ["r is in Voigt's notation, with x along a and z along c. Symmetry gives the entries that aren't listed, and all change sign in the inverted crystal.", "Each largest value is over all polarisations of the light and directions of the field. The field's sense, which isn't given, is the one that makes r positive, and its parts' signs follow that.", "A field E changes the refractive index n by −n³rE/2.", "A direction in square brackets is a lattice vector's.", "The values leave out spin–orbit coupling.", "The remaining notes are on the crystal's structure and ground state.", "In a wide-gap oxide of Ti, V, Nb, Ta, Mo or W, the gap in r²SCAN is typically 0 to 15% below the measured edge of absorption, by our tests."], "values": {"largest_r_pm_per_V": 1.05, "largest_n3r_pm_per_V": 5.99, "largest_n3r_over_the_permittivity_along_the_field_pm_per_V": 0.29, "of_the_largest_r": {"light_polarised": "at θ = 81° from z and φ = −30° from x", "field": "along [110]", "electrons_part_pm_per_V": 0.34, "ions_part_pm_per_V": 0.71, "clamped_permittivity_along_the_field": 20.4, "vibrations_that_give_most": [{"frequency_cm-1": 71, "part_pm_per_V": 0.74, "kinetic_energy": "75% on Ca and 17% on O"}, {"frequency_cm-1": 146, "part_pm_per_V": -0.32, "kinetic_energy": "36% on O, 35% on Ca and 18% on Ta"}, {"frequency_cm-1": 230, "part_pm_per_V": 0.22, "kinetic_energy": "58% on Ca and 33% on O"}]}, "r_pm_per_V": {"r11": 1.02, "r41": -0.16}, "electrons_parts_pm_per_V": {"r11": 0.35, "r41": 0.0}, "ions_parts_pm_per_V": {"r11": 0.68, "r41": -0.16}, "refractive_indices_for_light_polarised": {"across c": 1.787, "along c": 1.855}}, "structure": {"cell": {"a": 8.105, "c": 4.978}, "sites": [["Ca", "3e", 0.4235, 0, 0], ["Ga", "3f", 0.7448, 0, 0.5], ["Ta", "1a", 0, 0, 0], ["Si", "2d", "1/3", "2/3", 0.5511], ["O", "2d", "1/3", "2/3", 0.2304], ["O", "6g", 0.0846, 0.2252, 0.2361], ["O", "6g", 0.1554, 0.679, 0.6903]], "relaxed_in": "r²SCAN", "starting_structure": "a measured one from the Crystallography Open Database"}, "ground_state": {"method": "r²SCAN", "program": "dft", "energy_above_hull_meV_per_atom": 4, "magnetic_order": "none"}, "notes_on_the_results": {"notes": ["The electrons' response keeps r²SCAN's own gap, which is about 4.8 eV on its k-mesh, though a mesh can miss the band edges. The cell is clamped, as above its acoustic resonances, so the part that a piezoelectric strain adds is left out.", "The product n³r is largest for about the same light and field as r.", "The ratio of n³r to the clamped permittivity along the field is largest for about the same light and field as r."]}, "run_times": {"this_property": ["r²SCAN DFPT Raman tensors and χ⁽²⁾ with their ground state (23 atoms, 16 k-points, 36-point k-mesh for the density and further k-points of its own for the field's response): 1.8 min on 16 vCPUs (AMD EPYC).", "r²SCAN DFPT Γ-point phonons, permittivity and Born charges with their ground state (23 atoms, 36 k-points, further k-points of its own for the field's response): 78 s on 16 vCPUs (Intel Xeon).", "Together these used 49 vCPU-minutes."]}}